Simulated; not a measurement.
{"formula": "CsVSeS2", "space_group": "P-1", "property": "refractive index and optical absorption", "method": {"name": "r²SCAN+rVV10 by independent particles, moved to HSE06's gap, without excitons, local fields, phonons or spin–orbit coupling", "program": "dft", "known_error": "We have no test on magnets, and in our tests on 54 other crystals with direct gaps over 1.2 eV, it missed the refractive index measured below the gap by 3% on average."}, "notes": ["HSE06 can open a false gap in a magnetic chalcogenide, pnictide or intermetallic compound of V, Cr, Fe, Co or Ni that is really a metal, or make a real gap far too wide: in one of our tests three times the measured one.", "The onsets share the error of HSE06's gap. In our tests on 44 magnetic insulators of 3d metals, HSE06 missed the measured gap, mostly an edge of absorption, by 0.7 eV on average, and was usually too wide.", "The remaining notes are on the crystal's structure and ground state.", "Without a U, the gap in r²SCAN+rVV10 of a compound with moments on an open d shell can be several times too narrow.", "r²SCAN+rVV10 can choose the wrong magnetic order, or give one to a crystal that really has none."], "caution": "Some of these results are doubtful; see the notes after them.", "structure": {"cell": {"a": 5.884, "b": 7.304, "c": 8.28, "alpha": 122.87, "beta": 94.76, "gamma": 104.62}, "sites": [["Cs", "2i", 0.2738, 0.2925, 0.1159], ["V", "2i", 0.2307, 0.9462, 0.5062], ["Se", "2i", 0.1897, 0.6684, 0.5949], ["S", "2i", 0.1659, 0.2751, 0.6906], ["S", "2i", 0.3864, 0.9033, 0.2589]], "relaxed_in": "r²SCAN+rVV10", "starting_structure": "a guess, made by putting other elements into another crystal's structure, and relaxing or resizing it with learned potentials"}, "values": {"refractive_index_at_long_wavelengths": 2.6, "electronic_permittivity": 6.84, "refractive_index_at_589_nm": 3.23, "refractive_index_at_589_nm_by_polarisation": {"at 35° from c": 2.62, "at 12° from b": 3.18, "at 21° from a": 3.9}, "birefringence_at_long_wavelengths": 0.69, "birefringence_at_589_nm": 1.279, "abbe_number": null, "onset_of_direct_absorption_at_1_per_μm_eV": 1.75, "onset_above_band_gap_eV": 0.14, "onset_of_direct_absorption_at_10_per_μm_eV": 1.77, "direct_absorption_at_589_nm_per_μm": 7.2, "efficiency_of_an_ideal_solar_cell_0.5_μm_thick_by_direct_absorption_percent": 25.1}, "ground_state": {"method": "r²SCAN+rVV10", "program": "dft", "energy_above_hull_meV_per_atom": 4, "magnetic_order": "antiferromagnetic"}, "notes_on_the_results": {"notes": ["Every transition is moved up by 1.01 eV, which makes the least direct gap 1.75 eV, as in HSE06. The band gap in HSE06 is 1.61 eV, and without phonons nothing is absorbed between the two. The spectrum's run in the DFT code moved the transitions up by 0.66 eV, and our own script moved them from there to HSE06's direct gap, keeping their dipoles and finding the change in ε₁ by the Kramers–Kronig relation.", "The transition across r²SCAN+rVV10's least direct gap is weak: its Kane energy 2|p|²/m is 0.12 eV, as a mean over polarisations. The first transition at that point whose mean Kane energy is 1 eV or more lies 2.64 eV higher. But absorption is strong just above that gap, so the transition across the least direct gap doesn't describe the edge.", "Some polarisation reaches 1 per μm at 1.75 eV, and at 2.07 eV all of them do, a spread of 0.32 eV. The first polarisation lies at 7° from a and the last nearly perpendicular to the ac plane, 88° apart.", "Up to 9 eV, the mean ε₂, smoothed by 0.1 eV, has 6 peaks, of which the lowest in energy and the most prominent are 3.0 at 1.8 eV, 4.6 at 2.4 eV, 5.9 at 3.5 eV and 6.1 at 5.3 eV.", "Light of 589 nm lies above the direct gap, so the index there is the real part of a complex one, which we haven't tested and which can change fast with the wavelength. The mean index rises by 0.1881 from 656 to 486 nm, for an Abbe number of 11.9, which doesn't count, since the crystal absorbs at or near those wavelengths.", "The mean indices, the absorption, its onsets and the efficiency are from n and k averaged over the three principal polarisations, whose permittivities are the eigenvalues of the complex tensor. The electronic permittivity is the mean of those eigenvalues in the static limit, and so needn't be the mean index squared. At 589 nm the three polarisations have indices of 2.62, 3.19 and 3.89, and coefficients 4πk/λ of 2.1, 2.2 and 17 per μm. The onsets that are given for single polarisations are for linear ones, which needn't be these. Where the polarisations differ much, a real film or powder can be far from their mean, depending on its grains' size and orientation.", "Sunlight (AM1.5G) offers 25.1 mA/cm² above the band gap of 1.61 eV, of which a film 500 nm thick on a mirror, with no reflection at its front, absorbs 20.9 by direct transitions. With only the radiative loss of a perfect absorber with that gap, a film's efficiency would be 25.1%. That is as uncertain as the absorption near the edge.", "The shift exceeds the gap that it corrects, so the strength of the absorption near the edge is uncertain. Where that absorption is strong, the index is uncertain too, even at long wavelengths. In a magnet one shift for all transitions is crude, and those within an ion's own shell, which colour many such crystals, are missing.", "The remaining notes are on the crystal's structure and ground state.", "The crystal's relaxation moved far from the starting structure."]}, "run_times": {"this_property": ["HSE06 single point with band energies (20 atoms, 16 k-points, bands at 6 k-points, spin-polarised): 51 s on 32 vCPUs (Intel Xeon).", "PBEsol+U single point (20 atoms, 6 k-points, spin-polarised): 17 s on 4 vCPUs (Intel Xeon).", "PBEsol+U single point (20 atoms, 6 k-points, spin-polarised): 29 s on 16 vCPUs (Intel Xeon).", "PBEsol+U search for the lowest filling of the orbitals (20 atoms, 6 k-points, spin-polarised, light settings): 4.3 min on 4 vCPUs (Intel Xeon).", "HSE06 single point with band energies (20 atoms, 16 k-points, bands at 6 k-points, spin-polarised): 23 min on 32 vCPUs (Intel Xeon).", "r²SCAN+rVV10 single point with independent-particle optics (20 atoms, 90 k-points, 45-point k-mesh for the optics, 219 bands, k·p interpolation between the k-points, spin-polarised): 3.8 min on 16 vCPUs (Intel Xeon).", "r²SCAN+rVV10 single point with independent-particle optics (20 atoms, 90 k-points, 1 k-point for the optics, 51 empty bands, spin-polarised): 82 s on 16 vCPUs (Intel Xeon).", "Together these used 14 vCPU-hours.", "Of these, the runs added for an absorption spectrum (methods run: r²SCAN+rVV10) used 83 vCPU-minutes.", "A calculation may also rest on runs that weren't added for it."]}}